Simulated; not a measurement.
{"property": "XPS core-level shifts at a defect", "host": "monoclinic HfO₂", "formula": "HfO2", "space_group": "P2_1/c", "defect": "Bi on a site of Hf", "symbol": "Bi_Hf(-1)", "charge": -1, "series": ["Core-level shifts of Bi in monoclinic HfO₂", "Core-level shifts of the host's atoms around a guest on a site of Hf in monoclinic HfO₂"], "method": "Every value is calculated by DFT, and not measured, in the plane-wave PAW program VASP 6.6.1. The cell has 144 sites, on a lattice from r²SCAN in our DFT code, with one mean-value k-point, a cutoff of 410 eV and the PAW files Bi_d, Hf_sv_GW and O. The start is the lowest state of this charge in an earlier search of many sites, shapes and spins, in r²SCAN and HSE06. Its relaxation is in the meta-GGA r²SCAN, as a closed shell. That state's bonds, charges and core levels are used to choose at most three atoms, within 5.5 Å of the defect. On that structure, r²SCAN, the screened hybrid HSE06 and the GGA PBEsol give each one's binding energy as the difference of two total energies (ΔSCF), without and with a whole core hole. Its electron leaves the cell, the valence electrons relax, and the atoms and the other core electrons are held. The hole has no spin, and there is no spin–orbit coupling. Such an energy holds a constant of the PAW file, so only its shift is given, from a reference in the same supercell. Our own code aligns each cell with the perfect one by its far atoms' core levels, and takes out the potential of a charged defect's images, as Kumagai and Oba's point charges (Phys. Rev. B 89, 195205) in the crystal's calculated static permittivity. Bader charges are from critic2, with the smooth valence density summed in the whole density's basins, so they can differ from all-electron ones. The warm-ups start from neutral atoms' density, which in a charged cell draws a harmless warning from VASP's mixer (BRMIX).", "definitions": "A positive shift is to a higher binding energy. It's that between two peaks of one sample, with one Fermi level, in the limit of few defects. A defect that moves the Fermi level also moves all the peaks together, which isn't counted. A charged defect's own potential is counted, with no screening by free carriers or by a nearby defect of the other sign. The initial-state part is from the Kohn–Sham core level in the ground state, and the screening part is the rest, which is negative where the electrons screen the hole better than at the reference. The final state is the one that an SCF with a closed shell reached, and there are no satellites, widths or intensities. Few atoms lie beside a dilute defect, so a shift doesn't show that its peak could be seen. A small v is a vacancy.", "lab_check": "This method missed its lab check, whose mark was a mean miss of 25%. On 36 shifts of a host's atom with one or two known bonds changed, r²SCAN's mean miss was 0.63 eV, or 56% of the measured shifts' mean size (59% in HSE06 and 52% in PBEsol). Of the 34 that were measured at 0.3 eV or more, it gave 33 the right sign and 1 almost no shift, but it gave the smaller shift of Si–H in silicon the wrong sign. All are lines of O, C, Si, Ge or As, so no metal's line was checked, and none was measured at a lone defect in a bulk crystal. They are of the same bond at a surface, at an interface or in a film, where its strain, screening and charge differ. Our shift was too large in 13 of the 14 where our defect was charged (mostly O–H), and too small in 15 of the 22 where it was neutral. On 6 shifts between two forms of a guest, mostly in heavily doped or implanted samples, r²SCAN's mean miss was 2.55 eV (89%), with every sign right. Most of that miss is from two shifts in SiO₂ between forms of opposite charge, which it made about 2.5 times too large.", "known_error": "In our tests in r²SCAN, a cell about twice as large moved 35 shifts at 16 charged defects by a mean 0.02 eV (1.5% of their mean size) and at most 0.08, and 12 shifts at 6 neutral ones by a mean 0.04 eV (6%) and at most 0.15, at a deep defect in silicon. A cutoff of 600 eV with harder PAW files for the light elements moved 20 shifts by a mean 0.01 eV (0.7%). Like atoms' core levels in the perfect cells differ by up to 0.04 eV, and mostly by under 0.01, so a shift of under 0.1 eV means little. Searching 47 defects again, with three times the random moves, found a state that was over 0.1 eV lower at 5 of their 154 stable charges (3%), all in oxides.", "notes": ["Bi's PAW file holds its 5s and 5p shells frozen. It wasn't tested, but in our tests on gas molecules such files made W's and Pt's 4f shifts 31 and 4% larger than all-electron ΔSCF's in PySCF.", "In our tests on a few gas molecules, this PAW file for Hf, with its frozen core, made Hf 4f shifts from the HfO₂ molecule's line about 0.3 eV (19%) larger than all-electron ΔSCF's in PySCF."], "lines": [{"line": "Bi 4f", "atom": "Bi1", "which": "the defect's own Bi", "neighbours_in_r²SCAN": "7 O at 2.17 to 2.49 Å", "Bader_charge_in_r²SCAN_e": 2.03, "against": "the line of Bi_Hf(+1) in the same crystal", "note": "With the hole in the reference the lowest empty level lies only 0.19 eV in r²SCAN and 0.12 eV in PBEsol above the highest filled one, at this k-point. So some charge may have fallen towards that hole, or another final state may lie close by, and this shift is less sure.", "shift_eV": {"r²SCAN": -1.5, "HSE06": -1.68, "PBEsol": -1.37}, "agreement_between_methods": "The three methods agree on the sign. They span 0.31 eV, or 20% of their mean size.", "parts_in_r²SCAN_eV": {"initial_state": -1.8, "screening": 0.3}, "alignment_and_images_included_in_r²SCAN_eV": -0.35, "reference_sites_in_r²SCAN": [{"neighbours": "7 O at 2.07 to 2.32 Å", "Bader_charge_e": 2.61}]}, {"line": "O 1s", "atom": "O6", "which": "the O whose bonds the defect changes most, or one of several such, which is on or near a site of its own, 2.4 Å from the nearest part of the defect", "neighbours_in_r²SCAN": "3 Hf at 2.11 to 2.20 Å and 1 Bi at 2.43 Å", "Bader_charge_in_r²SCAN_e": -1.34, "against": "the line of O on the same kind of site in the perfect crystal", "shift_eV": {"r²SCAN": -0.62, "HSE06": -0.64, "PBEsol": -0.58}, "shift_from_the_mean_line_of_all_its_sites_eV": {"r²SCAN": -0.37, "HSE06": -0.38, "PBEsol": -0.34}, "agreement_between_methods": "The three methods agree on the sign. They span 0.06 eV, or 10% of their mean size.", "parts_in_r²SCAN_eV": {"initial_state": -0.42, "screening": -0.2}, "alignment_and_images_included_in_r²SCAN_eV": -0.11, "reference_sites_in_r²SCAN": [{"is_this_atom's": true, "share": 0.5, "neighbours": "4 Hf at 2.14 to 2.25 Å", "Bader_charge_e": -1.35, "shift_from_the_mean_eV": 0.24}, {"share": 0.5, "neighbours": "3 Hf at 2.04 to 2.14 Å", "Bader_charge_e": -1.29, "shift_from_the_mean_eV": -0.24}]}, {"line": "Hf 4f", "atom": "Hf17", "which": "of the Hf at and around the defect, the one with the largest initial-state shift, which is on or near a site of its own, 3.9 Å from the nearest part of the defect", "neighbours_in_r²SCAN": "7 O at 1.99 to 2.25 Å", "Bader_charge_in_r²SCAN_e": 2.63, "against": "the line of Hf in the perfect crystal", "shift_eV": {"r²SCAN": -0.31, "HSE06": -0.32, "PBEsol": -0.3}, "agreement_between_methods": "The three methods agree on the sign. They span 0.02 eV, or 6% of their mean size.", "parts_in_r²SCAN_eV": {"initial_state": -0.27, "screening": -0.04}, "alignment_and_images_included_in_r²SCAN_eV": -0.1, "reference_sites_in_r²SCAN": [{"neighbours": "7 O at 2.04 to 2.25 Å", "Bader_charge_e": 2.65}]}], "structure_in_r²SCAN": {"shape": "One Bi lies on a 7-fold site of Hf, with 7 O at 2.17 to 2.49 Å.", "largest_force_eV_per_Å": 0.03, "triplet_above_the_closed_shell_at_this_structure_and_k_point_eV": 3.96, "nearest_and_most_shifted_atoms": {"columns": "atom, x, y and z (Å from the defect's middle), Bader charge (e), and initial-state shift (eV; Bi 4f, Hf 4f and O 1s) from its own site in the perfect crystal, or for one of the defect's own atoms from its reference", "rows": ["Bi1 0.000 0.000 0.000 +2.03 -1.80", "O2 -1.868 -1.058 -0.326 -1.28 -0.17", "O3 -1.142 1.698 0.762 -1.28 -0.33", "O4 -0.737 0.722 -2.027 -1.28 -0.22", "O5 0.821 -1.569 1.561 -1.33 -0.39", "O6 1.763 1.256 -1.095 -1.34 -0.42", "O7 1.273 -1.634 -1.262 -1.33 -0.28", "O8 1.286 1.182 1.769 -1.34 -0.47", "Hf9 -2.447 -0.401 -2.212 +2.63 -0.23", "Hf10 -0.374 2.221 2.633 +2.64 -0.26", "Hf11 0.515 2.202 -2.632 +2.64 -0.24", "Hf12 2.314 -2.568 0.446 +2.65 -0.19", "Hf13 2.267 2.624 0.437 +2.65 -0.20", "Hf14 2.725 -0.389 -2.189 +2.65 -0.23", "Hf15 1.858 -0.394 3.064 +2.64 -0.22", "O16 3.466 -1.031 -0.274 -1.29 -0.22", "Hf17 -2.860 2.658 0.453 +2.63 -0.27", "O18 3.118 -1.851 2.324 -1.29 -0.34", "O19 -4.077 -1.519 -1.224 -1.35 -0.32"]}, "references": {"Bi_Hf(+1)": "One Bi lies on a 7-fold site of Hf, with 7 O at 2.07 to 2.32 Å."}, "primitive_cell_Å": ["5.1136 0.0000 -0.0068", "0.0000 5.1816 0.0000", "-0.8647 0.0000 5.2237"], "supercell_matrix": [[-1, 2, -1], [1, 2, 1], [2, -1, -1]], "nearest_image_Å": 12.4}, "run_times": ["r²SCAN relaxation in VASP, with core levels and a triplet's single point, 2 runs (144 atoms): 722 to 1,415 s each on 16 vCPUs (AMD EPYC).", "r²SCAN relaxation of the perfect cell in VASP, with core levels and Bader charges (144 atoms): 341 s on 16 vCPUs (AMD EPYC).", "r²SCAN single point in VASP, and its Bader charges in critic2, 3 runs (144 atoms): 259 to 371 s each on 16 vCPUs (AMD EPYC, Intel Xeon).", "r²SCAN single points without a core hole and with each, in VASP, from a semilocal warm-up, 4 runs (144 atoms): 571 to 988 s each on 16 vCPUs (AMD EPYC).", "HSE06 single point without a core hole, in VASP, from a semilocal warm-up, 3 runs (144 atoms): 1,096 to 2,135 s each on 16 vCPUs (AMD EPYC, Intel Xeon).", "HSE06 single point with a core hole, in VASP, from a semilocal warm-up, 7 runs (144 atoms): 1,254 to 2,400 s each on 16 vCPUs (AMD EPYC, Intel Xeon).", "PBEsol single points without a core hole and with each, in VASP, from a semilocal warm-up, 4 runs (144 atoms): 285 to 755 s each on 16 vCPUs (AMD EPYC).", "PBEsol single point without a core hole, in VASP, from a semilocal warm-up (144 atoms): 222 s on 16 vCPUs (AMD EPYC)."]}